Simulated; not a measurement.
{"material": "amorphous In₃₉Sn₃₈Ga₂₃ oxide", "nominal_atomic_percent": {"Ga": 8.55, "In": 14.5, "O": 62.83, "Sn": 14.13}, "how_its_cells_were_made": "The learned potential PET-MAD-S 1.6 cooled 6 melts of about 100 atoms (starting temperature 3400 to 4200 K) at 76 to 91 K/ps, with its pressure corrected to DFT's, to 45% of their starting temperature, and then to 300 K in a few ps. VASP, in r²SCAN+rVV10 without spin, then relaxed each glass's atoms and volume at 0 K. Springs kept the hot anions from pairing. So fast a quench leaves more disorder than a real glass has, and the composition may really crystallise or unmix.", "cell": "Number 6 of 6. One cell's values scatter about the glass's.", "atoms_in_the_cell": {"Ga": 9, "In": 15, "O": 64, "Sn": 14}, "structure": {"method": "A learned potential's quench, last relaxed in r²SCAN+rVV10 by our DFT code.", "cubic_cell_side_angstrom": 10.93, "positions_angstrom": {"Ga": [[2.14, 5.97, 10.72], [8.25, 9.49, 4.95], [7.52, 5.94, 8.01], [8.83, 7.23, 2.34], [10.64, 7.43, 10.81], [1.19, 8.08, 2.34], [2.12, 4.43, 4.86], [3.75, 2.68, 6.63], [9.06, 1.31, 4.63]], "In": [[7.59, 9.04, 10.5], [0.17, 2.54, 6.65], [3.75, 6.04, 2.72], [4.27, 5.48, 7.99], [1.76, 0.15, 0.95], [5.91, 6.36, 0.23], [5.98, 0.37, 1.84], [9.35, 4.79, 4.84], [2.56, 7.66, 5.6], [5.65, 8.35, 7.39], [4.27, 0.37, 9.03], [5.69, 4.8, 5.18], [7.51, 3.49, 2.18], [1.88, 8.6, 8.47], [1.72, 1.82, 3.68]], "O": [[7.65, 7.83, 8.04], [0.44, 4.69, 6.19], [1.44, 7.68, 10.27], [8.44, 1.74, 2.89], [9.27, 2.89, 5.59], [2.89, 1.89, 8.15], [9.74, 9.14, 6.01], [5.75, 2.35, 2.11], [2.95, 9.86, 9.74], [5.06, 4.92, 1.46], [2.39, 0.02, 4.51], [3.73, 4.56, 6.02], [3.02, 1.48, 2.0], [8.44, 10.37, 8.84], [0.38, 0.94, 2.35], [10.4, 7.97, 1.64], [2.28, 6.17, 4.34], [0.12, 7.25, 7.83], [10.91, 0.99, 5.18], [7.73, 7.13, 0.87], [8.86, 5.63, 6.69], [4.75, 1.66, 5.51], [9.31, 1.6, 10.75], [2.44, 9.21, 1.56], [9.55, 3.85, 1.26], [10.65, 10.29, 0.39], [7.76, 10.4, 1.15], [9.97, 1.34, 7.9], [1.78, 9.3, 6.51], [4.8, 10.68, 0.29], [7.94, 3.02, 8.51], [0.14, 5.6, 0.01], [7.37, 4.42, 4.04], [2.11, 4.01, 0.65], [7.91, 0.45, 5.88], [4.22, 2.76, 10.43], [0.17, 9.85, 8.49], [3.82, 6.8, 10.74], [1.27, 1.38, 10.23], [5.64, 10.4, 3.63], [9.35, 8.18, 9.89], [5.01, 7.94, 1.88], [6.19, 1.17, 8.94], [6.09, 5.35, 9.32], [9.82, 5.83, 3.1], [4.1, 8.74, 4.81], [0.93, 8.43, 4.08], [1.83, 6.37, 1.81], [5.26, 6.44, 4.05], [7.26, 3.61, 0.08], [0.12, 3.62, 8.88], [7.85, 8.16, 3.55], [9.38, 10.44, 3.75], [2.05, 2.68, 5.64], [6.01, 6.12, 6.83], [3.46, 3.95, 3.37], [5.71, 8.39, 9.89], [2.51, 4.97, 9.06], [6.63, 8.89, 5.6], [8.97, 5.38, 9.25], [5.11, 3.5, 7.74], [4.66, 10.22, 7.23], [3.57, 7.43, 7.54], [0.73, 3.79, 3.55]], "Sn": [[7.92, 1.11, 7.77], [9.17, 3.57, 10.2], [9.48, 0.38, 1.76], [5.81, 8.33, 3.77], [2.17, 3.07, 9.68], [0.29, 4.79, 1.89], [10.46, 0.4, 9.61], [3.99, 3.17, 1.56], [4.28, 10.71, 5.23], [10.51, 5.38, 7.88], [6.05, 3.18, 9.45], [4.02, 8.8, 0.24], [0.54, 10.04, 5.12], [9.52, 8.69, 7.95]]}}, "density": {"method": "The volume that VASP's r²SCAN+rVV10 gave after the learned potential's quench.", "known_error": "It was 4% from the measured density (root mean square) in 45 oxide glasses and dense films.", "g_per_cm3": 6.4}, "thermal_conductivity": {"method": "Calculated by the harmonic theory of Allen and Feldman, in r²SCAN+rVV10 without spin, by our plane-wave PAW DFT code. That relaxed the cell's atoms again at its volume, to 0.003 eV/Å, and found its force constants by perturbation theory, at 500 eV and Γ. They were interpolated to 4×4×4 wavevectors, with the long-ranged forces of the Born charges. A mode's diffusivity sums its couplings to the others by the heat flux, and we gave that sum's delta function a Gaussian's standard deviation of 1 meV, which is four spacings of the lower half of the modes. The modes have Bose–Einstein statistics, and the structure is frozen at every temperature. Anharmonicity, the long free paths of sound waves, any electrons' heat and a film's interfaces are left out.", "known_error": "It usually reads low, and it failed its check on films. For about 55 bulk oxide glasses at room temperature, it gave a median 0.8 of the measured value, and 0.65 to 1.1 for eight in ten. About a quarter of those were measured as diffusivities, which we multiplied by our own heat capacities. For 19 oxide and nitride films the median was 0.8 too, but that range was 0.5 to 1.6, and it predicted the changes between one laboratory's films no better than assuming none. In–Zn and In–Ga–Zn oxides read 0.45 to 0.75, and no oxide of Hf or Zr could be checked. Other temperatures are nearly unchecked, and the cold values can be much lower still, as Si₃N₄'s was at 100 K.", "at_300_k_w_per_m_k": 0.781, "along_x_y_and_z_at_300_k_w_per_m_k": [0.807, 0.777, 0.759], "by_temperature_w_per_m_k": {"100 K": 0.43, "150 K": 0.569, "200 K": 0.666, "250 K": 0.734, "300 K": 0.781, "400 K": 0.839, "500 K": 0.871, "600 K": 0.89}}, "dielectric_response": {"method": "Perturbation theory in r²SCAN+rVV10 by our DFT code, on a shifted 2×2×2 mesh, with the ions' part from the harmonic modes at Γ. One soft mode can dominate that part in a cell.", "known_error": "These weren't themselves checked against measurements. In 356 oxide cells both constants were a median 2% above those of a method in VASP, whose static constant erred by about 25% against measured oxides. That one was 1.6 to 1.8 times too high for five of nine films with much La or Zr, and only 0.4 to 0.6 of the four highest measured constants, those of Nb₂O₅, SrTa₂O₆, LaLuO₃ and a bismuth borate.", "electronic_dielectric_constant": 4.24, "static_dielectric_constant": 15.3, "mean_born_charges_e": {"Ga": 3.06, "In": 3.32, "O": -2.09, "Sn": 4.02}}, "run_times": ["r²SCAN+rVV10 relaxation, perturbation theory with a field and Allen–Feldman sums in our DFT code (102 atoms): 753 s on 16 vCPUs (AMD EPYC)."]}